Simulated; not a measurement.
{"formula": "Ag2V4O11", "space_group": "C2/m", "property": "point defect", "of": {"defect": "Ti on V's site", "site": ["V", "4i", 0.1461, 0, 0.15]}, "method": {"name": "r²SCAN supercell at one k-point, searched from several starting structures in PBEsol, relaxed in VASP, given its energies by single points in our DFT code, corrected for its size, and set against HSE06's band edges", "program": "VASP 6.6.1 for the supercells' structures, with our DFT code for their energies, our DFT code for the band edges and the permittivity, and pydefect 0.10.1 for the correction", "known_error": "Twenty-four acceptors' levels were 0.26 eV from measured ones on average, and mostly too deep; formation energies were 0.5 eV off for Schottky and Frenkel pairs, nearly all in halides, and a like calculation of neutral oxygen vacancies was 0.8 eV off. All those tests but the oxygen vacancies' had VASP's energies for the supercells, and not our DFT code's. The cells weren't relaxed again in our DFT code, which would usually change the energies only slightly."}, "notes": ["Charges from +1 to −1 were calculated, in a supercell of 102 atoms whose images lie 10.1 Å apart. There, at one mean-value k-point, away from Γ, VASP relaxed twelve defect structures with PBEsol, and then, with r²SCAN, the best at each charge that the defect held. A relaxation stops, often at its first step in the second functional, once it is predicted to gain under 4 meV more in the first or 8 meV in the second, and that gain is counted. One that runs out of steps may have up to 50 meV left. The size correction (after Kumagai and Oba) uses a static permittivity of 10 to 51 by axis. Of two sites it is on the one that is lowest at a charge of −1, by 0.01 eV in PBEsol. Its other charges were started only there, and on another site its levels may differ.", "Where Ti has a partly filled d or f shell, its levels are less sure, since r²SCAN misplaces such a shell.", "This Ti has no valence electron left to give once the defect's charge is −1, so at +1 the further holes are on the host's atoms. Only the nearest neighbours are listed, so longer bonds may be left out.", "The remaining notes are on the crystal's structure and ground state.", "r²SCAN puts Cu's and Ag's filled d levels too high, so such a compound's gap is typically 0.8 to 1.5 eV too narrow, and can close."], "caution": "Some of these results are doubtful; see the notes after them.", "structure": {"cell": {"a": 15.271, "b": 3.542, "c": 9.449, "beta": 127.24}, "sites": [["Ag", "4i", 0.1172, 0, 0.7261], ["V", "4i", 0.1461, 0, 0.15], ["V", "4i", 0.3663, 0, 0.5776], ["O", "2a", 0, 0, 0], ["O", "4i", 0.1652, 0, 0.4092], ["O", "4i", 0.1782, 0, 0.0172], ["O", "4i", 0.3187, 0, 0.3584], ["O", "4i", 0.3465, 0, 0.7819], ["O", "4i", 0.5005, 0, 0.3119]], "relaxed_in": "r²SCAN", "starting_structure": "a measured one from the Crystallography Open Database"}, "values": {"host_band_gap_eV": 1.9, "stable_charges": null, "transition_levels": [{"charges": "+1/-1", "above_valence_band_eV": null, "below_conduction_band_eV": null}], "formation_energy_with_fermi_level_at_valence_band_top_eV": {"+1": null, "-1": 2.24}, "formation_energy_with_fermi_level_in_mid_gap_eV": 1.29, "growth_for_these_energies": {"chemical_potentials_from_elements_at_0_K_eV": {"Ti": -7.9, "V": -6.1}, "in_equilibrium_with": ["elemental Ag", "solid AgV₃O₈ from the Materials Project", "solid AgVO₃ from the Materials Project", "solid TiV₂O₇ from the Materials Project"]}}, "ground_state": {"method": "r²SCAN", "program": "our DFT code", "energy_above_hull_meV_per_atom": 4, "magnetic_order": "none"}, "notes_on_the_results": {"notes": ["Aligned by the mean electrostatic potential, HSE06's valence-band top lies 0.69 eV below r²SCAN's, and its conduction-band bottom 0.43 eV above r²SCAN's, whose gap is 0.78 eV with the supercell's settings. Unless it is said below, a deep level stays put while those edges move, so its depth changes by that edge's shift.", "The formation energies and levels are from single points in our DFT code with r²SCAN, at the same k-point, on the structures that VASP relaxed: the perfect cell's and the defect's at charges of +1 and −1, and also as the trapped hole distorts it. The elements' energies are our DFT code's too, as the chemical potentials are. The structures, the spins, the orbitals that decide which states count and the relaxation that follows a capture are VASP's. So are r²SCAN's own gap and band edges above.", "At a charge of −1, it has 4 O at 1.67 to 1.95 Å, where V had 4 O at 1.60 to 1.86 Å. At a charge of +1, it has 6 O at 1.89 to 2.07 Å, where V had 4 O at 1.60 to 1.86 Å, and lies 0.4 Å off the site, and one O atom has moved 1.1 Å off its site, and two O have formed a bond of 1.45 Å.", "By these energies the crystal can't form from O₂ at 1000 K and 1 bar (−1.10 eV for O), so, of the growths that its competing phases allow, the one that needs the least of that gas is taken, whether or not it is the best. These energies put the crystal 4 meV per atom above its competing phases of other formulas, which is within the functional's error, so it is taken as level with them, which narrows the chemical potentials' range or fixes them.", "The following capture's numbers are only for information, and aren't settled, since one of its two states is never stable. At a charge of 0 the defect can capture an electron from the conduction-band bottom, which frees 1.39 eV. The atoms then move, by 2.4 amu^½ Å in mass-weighted distance, and give 0.46 eV to phonons, so the emission peaks at 0.93 eV. Of that relaxation, 0.18 eV is the correction for the cell's size, mostly for the ions' polarisation beyond it. The motion and its forces are only those within the cell. By the forces that set off that motion, the phonons' mean energy is 81 meV, and so the Huang–Rhys factor is 5.7. That makes the band 0.45 eV wide at half its height in the cold, and 0.47 eV at 300 K. The two states' parabolas cross 0.47 eV up, which is the classical barrier to capture without light. Any error in HSE06's gap passes into these energies. This capture is at the level (0/−1), 0.51 eV above the valence-band top and 1.39 eV below the conduction-band bottom. That isn't among the levels above, since the state at a charge of 0 misses being stable by 0.00 eV where it comes nearest. In that state the hole traps itself. 55% of its orbital is on one Ag, with 19% on one O and 8% on one Ti nearby. The Ag's 5 bonds to O, of 2.23 to 2.42 Å, change by between −0.19 and +0.08 Å. The Ag moves 0.20 Å relative to those neighbours. Stiff modes rule the phonons' mean energy, and far softer ones the atoms' motion, so that Huang–Rhys factor can't be trusted. This isn't the light of a transition within Ti's own d or f shells, which wasn't calculated. In our tests in GaN, this method's emission peaks were 0.15 to 0.9 eV too low.", "With the Fermi level at the valence-band top, the formation energy is 1.73 eV at a charge of 0. By these runs that charge is never stable.", "With two or more holes, this defect may have a lower structure than the search found, since two O atoms can then bond, and not every pair was tried. So the values that this is likeliest to change aren't given, and the others are for the structures that were found."]}, "run_times": {"this_property": ["Our DFT code, r²SCAN single point (17 atoms, 48 k-points): 9 s on 4 vCPUs (AMD EPYC).", "Our DFT code, HSE06 single point with band energies (17 atoms, 81 k-points, bands at 8 k-points): 3.9 min on 16 vCPUs (AMD EPYC).", "Our DFT code, r²SCAN single point with band energies (17 atoms, 108 k-points, bands at 4 k-points): 21 s on 4 vCPUs (AMD EPYC).", "Our DFT code, r²SCAN DFPT Γ-point phonons, permittivity and Born charges with their ground state (17 atoms, 120 k-points, further k-points of its own for the field's response): 73 s on 16 vCPUs (AMD EPYC).", "pydefect, finite-size charge corrections, 24 runs: 2 to 5 s each on 4 vCPUs (AMD EPYC), summing to 71 s.", "Our DFT code, r²SCAN single point, 4 runs (102 atoms, 1 k-point): from 44 s to 2.5 min (charged cell) on 4 vCPUs (Intel Xeon), summing to 6.8 min.", "Our DFT code, r²SCAN single point with band energies (17 atoms, 108 k-points, bands at 16 k-points): 22 s on 4 vCPUs (Intel Xeon).", "Its runs, timed or not, include those on the perfect crystal, and any on an element, but not those behind its hull of competing phases."]}}